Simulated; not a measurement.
{"formula": "Mn3Pd3Au2", "space_group": "Pmmm", "property": "magnetocrystalline anisotropy and orbital moments", "method": {"name": "r²SCAN with spin–orbit coupling, in the projected form, by second variation, summed by tetrahedra", "program": "dft", "known_error": "On 20 ferromagnetic metals in our tests, given their measured structures and orders, it had the measured easy direction for 16 and the anisotropy constant within a factor of two for 10, but another order can reverse its sign. r²SCAN has no unique form for spins that can tilt. On 60 random magnets with small cells, in the DFT code but with smearing, older PAW data and coarser k-meshes, the spin–orbit part in its multicollinear form, which we trust less, differed from the projected form's by a median of 21%, and had the other sign for 6. In the projected form, second variation came within 10% of self-consistent runs for 56 of the 58 of those that had both."}, "notes": ["The anisotropy field is 2K/M, the magnetic hardness is √(K/μ₀M²), and the bound on the energy product is for a coercivity as large as that field.", "With so heavy an element, second variation can be a third off a self-consistent result.", "The anisotropy is for 0 K, and includes the dipolar energy. We haven't tested the orbital moments against measurements.", "The remaining notes are on the crystal's structure and ground state.", "r²SCAN can give a metal moments that are too large, or that the real one lacks, and can choose the wrong order.", "r²SCAN's large moments on Mn made several metals' volumes over 5% too large in our tests."], "values": {"anisotropy_constant_MJ_per_m3": 0.46, "anisotropy_energy_meV_per_magnetic_atom": 0.12, "easy_axis": "b", "hard_axis": "a", "direction_is_clear_of_the_k_point_error": true, "anisotropy_field_T": 2.5, "magnetic_hardness_parameter": 1.64, "bound_on_the_energy_product_kJ_per_m3": 43, "spin_magnetisation_T": 0.46, "orbital_moments_μB": {"spins along b": {"Mn1": -0.001, "Mn2": 0.009, "Pd1": 0.029, "Pd2": -0.002, "Pd3": 0.006, "Au": 0.009}, "spins along c": {"Mn1": 0.006, "Mn2": 0.005, "Pd1": 0.022, "Pd2": 0.002, "Pd3": 0.014, "Au": 0.012}}}, "structure": {"cell": {"a": 3.892, "b": 4.065, "c": 7.831}, "sites": [["Mn", "1a", 0, 0, 0], ["Mn", "2r", 0, 0.5, 0.2617], ["Pd", "1c", 0, 0, 0.5], ["Pd", "1f", 0.5, 0.5, 0], ["Pd", "1h", 0.5, 0.5, 0.5], ["Au", "2s", 0.5, 0, 0.2465]], "relaxed_in": "r²SCAN", "starting_structure": "a calculated one from the Alexandria database"}, "ground_state": {"method": "r²SCAN", "program": "dft", "energy_above_hull_meV_per_atom": 21, "magnetic_order": "ferrimagnetic"}, "notes_on_the_results": {"notes": ["In the calculated order, spins are opposed in all of the Mn1–Mn2 pairs at 2.89 Å and in none of the Mn2–Mn2 pairs at 3.73 Å. An element's sites are numbered as they come in the structure. The real crystal's pattern can be another.", "Spin–orbit coupling is added to the collinear state by second variation. In r²SCAN the spin moments within atomic spheres are Mn1 −4.17, Mn2 4.21, Pd1 0.27, Pd3 0.19, Au 0.05 μB.", "The easiest direction is b. Spins along c cost 0.120 meV per magnetic atom more, and along a, the hardest, 0.129. The barrier between the first two is K = 0.46 MJ/m³, to within about 0.12 from the k-points and how they are summed.", "In meV per magnetic atom, the energy along c less that along b is made of +0.092 from spin–orbit coupling in second variation with smearing, +0.010 from removing the smearing and +0.018 from the dipolar fields between the atoms (without a sample's shape). Half the change in each element's spin–orbit energy is Mn +0.066, Pd +0.019, Au +0.011. That splits what two elements cause together equally between them, and would add up to the first part if second order were exact.", "Orbital moments are means over a site's atoms, projected on orthogonalised (Löwdin) atomic orbitals, in second variation, and positive where parallel to the atom's spin.", "The dipolar part is summed over the spin density of the run without spin–orbit coupling. It leaves out each atom's field on itself, taking an atom to be all the points that lie nearest to it. With touching spheres as the atoms, it would be +0.017 meV per magnetic atom, in place of +0.018.", "In its projected form, r²SCAN sees the spin density only along the direction that is being tested, so a tilt of the spins away from that direction has no exchange field.", "The finest k-mesh has 12,150 points. The directions' energies are summed on it by tetrahedra, which have no smearing but converge more slowly with the k-mesh. The density, the spin and orbital moments and the elements' shares have a Gaussian smearing of 0.1 eV. The PAW data and the cutoff, of 528 eV, are the defaults of the DFT code."]}, "run_times": {"this_property": ["r²SCAN single point (8 atoms, 450 k-points, spin-polarised): 13 s on 8 vCPUs (Intel Xeon).", "NumPy and SciPy, dipolar sum over the spin density: 2 s on 8 vCPUs (Intel Xeon).", "r²SCAN single point with force-theorem magnetic anisotropy, continued from the converged state, 2 runs (8 atoms, 450 k-points, spin-polarised): 5.1 min (3,600-point k-mesh for the non-self-consistent bands) and 13 min (12,150-point k-mesh for the non-self-consistent bands) on 8 vCPUs (Intel Xeon).", "Together these used 2.4 vCPU-hours."]}}